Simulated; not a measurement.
{"formula": "LiSi2N3", "space_group": "Cmc2_1", "property": "spin–orbit splittings at the band edges", "method": {"name": "r²SCAN with spin–orbit coupling", "program": "dft", "known_error": "In our tests on 11 semiconductors with no atom heavier than tellurium, r²SCAN's split-off energies were typically 5% under the measured ones (in Carrier and Wei, arXiv:cond-mat/0403409), while its gaps are usually too narrow, and its spin splittings have had only one test against measurement (Sakano et al., arXiv:1205.3005)."}, "notes": ["The bands, and so the gap, were made self-consistent with spin–orbit coupling, with no atom moved.", "Coordinates of k are in the reciprocal axes of the conventional cell.", "The remaining notes are on the crystal's structure and ground state.", "The gap in r²SCAN is typically 20 to 30% too narrow, by our tests."], "structure": {"cell": {"a": 9.206, "b": 5.286, "c": 4.778}, "sites": [["Li", "4a", 0, 0.159, 0], ["Si", "8b", 0.1658, 0.3366, 0.4875], ["N", "4a", 0, 0.2255, 0.5666], ["N", "8b", 0.1981, 0.3606, 0.126]], "relaxed_in": "r²SCAN", "starting_structure": "a calculated one from the Materials Project"}, "values": {"r²SCAN_gap_without_the_coupling_eV": 5.75, "r²SCAN_gap_with_the_coupling_eV": 5.75, "valence_top_at": "near k = (0.17, 0, 0.44)", "conduction_bottom_at": "Γ", "valence_spin_splitting_meV": 1, "conduction_spin_splitting_meV": 0, "conduction_spin_splitting_coefficient_α_eV_Å": "under 0.05"}, "measured": ["Measured: band gap 6.4 eV (powder).", "Measured: optical gap 6.4 eV (the energy of exciton creation, at an unstated temperature, by diffuse reflectance)."], "ground_state": {"method": "r²SCAN", "program": "dft", "energy_above_hull_meV_per_atom": 0, "magnetic_order": "none"}, "notes_on_the_results": {"notes": ["Without the coupling, neither edge is a threefold level that lies clear of the other bands, so no split-off energy is given.", "Spins at the valence edge: the band's two branches lie within 1 meV of each other. The edge lies 0.140 Å⁻¹ from the zone-boundary point k = (0, 0, 0.5), where time reversal makes them meet, and 37 meV higher than the band there. That is more than the splitting, so the edge has been moved by something else, and no linear coefficient describes it.", "Spins at the conduction edge: the band's two branches lie within 1 meV of each other. Near Γ they have no splitting that is linear in k, or one with a coefficient under 0.05 eV Å."]}, "run_times": {"this_property": ["r²SCAN+SOC single point with band energies (12 atoms, 96 k-points, with a search for the band edges over many further k-points): 15 s on 16 vCPUs (AMD EPYC)."]}}